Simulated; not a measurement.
{"formula": "BaTiO3", "space_group": "Pm-3m", "property": "infrared spectrum", "method": {"name": "r²SCAN, from the harmonic vibrations at Γ and the Born charges", "program": "dft", "known_error": "In our tests of r²SCAN on 200 measured infrared and Raman lines of 41 crystals, half of the frequencies were within 1.6% and nine in ten within 7%, soft ones worst, but no intensity was compared with a measurement."}, "notes": ["By symmetry, the optical modes are 3T1u, seen in infrared spectra alone; and T2u, seen in neither.", "The lines are at their harmonic, transverse frequencies, and a negative one is imaginary. Stability away from Γ wasn't calculated. Intensities are areas, averaged over directions and for a mole of the formula as it's written. A relative one has the largest as 100, and is null where symmetry forbids the line. Only the main shares of the kinetic energy are given. A line with no motion named may still stretch bonds.", "The remaining notes are on the crystal's structure and ground state.", "A measured crystal that otherwise matches it is reported with a distortion to a lower symmetry, which the calculated one lacks.", "The crystal lies 9 meV per atom above another structure of this formula, a measured one (COD 9016624) in space group R3m.", "A real form can lie above another if it is made at high pressure or temperature. DFT can also misrank two forms, as r²SCAN puts rutile above anatase, and hcp Co above bcc.", "The gap in r²SCAN is typically 20 to 30% too narrow, by our tests."], "caution": "Some of these results are doubtful; see the notes after them.", "values": {"infrared_active_lines": 3, "strongest_line_cm-1": null, "as_calculated_for_the_unstable_structure": {"strongest_line_cm-1": null, "its_intensity_km_per_mol": null, "total_intensity_km_per_mol": 10939, "highest_polar_longitudinal_frequency_cm-1": 661, "lines": [{"frequency_cm-1": -226, "symmetry": "T1u", "relative_intensity": 100, "raman_active": false, "kinetic_energy": "O 55%, Ti 45%", "motion": "stretches Ti–O"}, {"frequency_cm-1": 180, "symmetry": "T1u", "relative_intensity": 3, "raman_active": false, "kinetic_energy": "Ba 41%, Ti 30%, O 29%"}, {"frequency_cm-1": 299, "symmetry": "T2u", "relative_intensity": null, "raman_active": false, "kinetic_energy": "O 100%"}, {"frequency_cm-1": 473, "symmetry": "T1u", "relative_intensity": 1, "raman_active": false, "kinetic_energy": "O 95%"}]}}, "structure": {"cell": {"a": 3.994}, "sites": [["Ba", "1a", 0, 0, 0], ["Ti", "1b", 0.5, 0.5, 0.5], ["O", "3c", 0, 0.5, 0.5]], "relaxed_in": "r²SCAN", "starting_structure": "a calculated one from the Materials Project"}, "measured": ["The measured highest Raman-active phonon that isn't an LO mode is 515 cm⁻¹, by Raman scattering, on a single crystal, for the crystal whose published structure has space group P4mm (Zhang et al., arXiv:2511.14974, 2025).", "A measured frequency includes anharmonicity, which a harmonic one leaves out, and a mode that the measurement doesn't see can lie higher."], "ground_state": {"method": "r²SCAN", "program": "dft", "energy_above_hull_meV_per_atom": 9, "magnetic_order": "none"}, "notes_on_the_results": {"notes": ["The mode at 226i cm⁻¹ would give the strongest line if its frequency were real. No line or strength counts as a value, since the structure is unstable.", "The Born charges, as means over directions and each element's atoms, are 2.74 for Ba, 7.21 for Ti and −3.32 for O.", "An imaginary frequency means that in r²SCAN the crystal would distort along that vibration. Moving the atoms along the vibration at 226i cm⁻¹ would lower the space group to P4mm, R3m or Amm2, or further, depending on how its components are combined."]}, "run_times": {"this_property": ["r²SCAN DFPT Γ-point phonons, permittivity and Born charges with their ground state (5 atoms, 256 k-points, 256-point k-mesh for the field's response in a reduced basis): 63 s on 4 vCPUs (Intel Xeon)."]}}